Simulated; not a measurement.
{"formula": "Li5AlO4", "space_group": "Pmmn", "property": "electronic permittivity and Born charges", "method": {"name": "HSE06 perturbation theory, with the ions held, on the structure from r²SCAN", "program": "dft", "known_error": "In our tests of HSE06 on 19 crystals without moments, the electronic permittivity was typically 2% from the measured one, and at worst 35% too low."}, "notes": ["The indices and the reflectance, at normal incidence, hold well below the gap and above the vibrations, and the polarisability is by Clausius and Mossotti's relation. A single permittivity is a mean over directions, and the single index and the reflectance follow from the mean electronic permittivity. The principal indices are listed lowest first, and the birefringence is their spread.", "Tensors have x along a and y in the plane of a and b, and a Born tensor is that of the atom at its site's listed position, with a row for each direction of the field. An element's sites are numbered in the structure's order.", "The structure's stability wasn't tested in HSE06.", "The remaining notes are on the crystal's structure and ground state.", "A real form can lie above another if it is made at high pressure or temperature. DFT can also misrank two forms, as r²SCAN puts rutile above anatase, and hcp Co above bcc.", "The gap in r²SCAN is typically 20 to 30% too narrow, by our tests."], "structure": {"origin_choice": 2, "cell": {"a": 6.272, "b": 6.386, "c": 4.594}, "sites": [["Li", "2a", 0.25, 0.25, 0.2062], ["Li", "8g", 0.011, 0.5524, 0.2544], ["Al", "2b", 0.25, 0.75, 0.7752], ["O", "4e", 0.25, 0.5173, 0.9847], ["O", "4f", 0.5133, 0.25, 0.4308]], "relaxed_in": "r²SCAN", "starting_structure": "a calculated one from the Materials Project"}, "values": {"electronic_permittivity": 2.6, "refractive_index": 1.61, "principal_refractive_indices": [1.602, 1.604, 1.629], "birefringence": 0.027, "reflectance_below_the_gap": 0.055, "electronic_polarisability_Å3_per_formula_unit": 7.63, "electronic_permittivity_tensor": [[2.57, 0, 0], [0, 2.65, 0], [0, 0, 2.57]], "born_charges_e": [{"site": "Li1", "mean": 1.0, "tensor": [[1.05, 0, 0], [0, 1.07, 0], [0, 0, 0.87]]}, {"site": "Li2", "mean": 0.97, "tensor": [[0.93, 0.11, 0], [0.11, 0.98, 0.02], [-0.03, 0.06, 0.98]]}, {"site": "Al", "mean": 2.24, "tensor": [[2.28, 0, 0], [0, 2.29, 0], [0, 0, 2.16]]}, {"site": "O1", "mean": -1.78, "tensor": [[-1.73, 0, 0], [0, -1.91, 0.3], [0, 0.28, -1.71]]}, {"site": "O2", "mean": -1.77, "tensor": [[-1.81, 0, 0.17], [0, -1.73, 0], [0.16, 0, -1.77]]}]}, "ground_state": {"method": "r²SCAN", "program": "dft", "energy_above_hull_meV_per_atom": 6, "magnetic_order": "none"}, "notes_on_the_results": {"notes": ["The remaining notes are on the crystal's structure and ground state.", "The crystal lies 6 meV per atom above another structure of this formula, one from the Materials Project in space group Pbca."]}, "run_times": {"this_property": ["HSE06 single point (20 atoms, 16 k-points): 15 s on 16 vCPUs (Intel Xeon).", "HSE06 DFPT permittivity and Born charges with their ground state (20 atoms, 16 k-points, further k-points of its own for the field's response): 41 s on 16 vCPUs (Intel Xeon).", "Together these used 15 vCPU-minutes."]}}